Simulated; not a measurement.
{"material": "amorphous Ti₅₀Zr₅₀ oxide", "family": "amorphous high-κ oxides", "design": {"base": "Zr", "second": "Ti", "second_percent": 50, "third": null, "third_percent": 0, "fourth": null, "fourth_percent": 0, "nitrogen": 0}, "nominal_atomic_percent": {"O": 66.67, "Ti": 16.67, "Zr": 16.67}, "method": "One cell of this glass, which learned potentials quenched from the melt and DFT then relaxed. One cell's values scatter about the glass's. Springs kept the hot anions from pairing. So fast a quench leaves more disorder than a real glass has, and the composition may really crystallise or unmix. VASP then calculated the cells in r²SCAN+rVV10 at one k-point, without spin. A cell counts as relaxed if no force is over 0.15 eV/Å. A learned potential proposes how the ions follow a strain or a field, and directions in which it slides are pinned. That can leave one cell's modulus a fifth too high. The moduli are Voigt's averages, an upper bound. Neighbours are counted within 1.32 times the cation's usual distance to its three nearest anions, and their means are over the cations. The mean bond length averages each kind of bond's median. The formation energy is from the elements' crystals and molecules, whose runs had their own cutoff and k-meshes, with no correction. The electrons' responses are plain r²SCAN's. The spectrum is of independent electrons on a finer mesh, with the empty bands raised by HSE06's shift. Tauc's line is fitted where α is 30,000 to 200,000 per cm, and no gap is given where it ends well below the cells' lowest transitions. The index is at 633 nm, from ε∞ in a finite field, with that spectrum's dispersion.", "check_against_measurements": {"summary": "Against measurements on dense films and bulk glasses of oxides and oxynitrides, this method's mean error, and its root-mean-square error in a change, were: density 1% low and 5% (45 cases); Young's modulus 18% low and 21% (29 cases); index 1% high and 3% (34 cases); dielectric constant κ 3% low and 37% (76 cases); Tauc gap 13% low and 23% (31 cases, and 1 with no value). Over amorphous materials of all sorts, they were 1% high and 2% for 50 bond lengths, and 1% high and 13% for 53 coordination numbers. No formation energy or thermal conductivity was compared.", "properties": {"density": {"bar": "met", "least_change_taken_as_resolved": "12%"}, "Young's modulus": {"bar": "missed, with an error in a change of 21% (23% among films), against a bar of 11% and 64% for predicting no change", "least_change_taken_as_resolved": "26%"}, "refractive index": {"bar": "missed, with an error in a change of 4.1% among films, against a bar of 3.5% and 19% for predicting no change", "least_change_taken_as_resolved": "7%"}, "dielectric constant κ": {"bar": "missed, with an error in a change of 37% (45% among films), against a bar of 15% and 90% for predicting no change", "least_change_taken_as_resolved": "57%"}, "Tauc gap": {"bar": "missed, with an error in a change of 23%, against a bar of 9% and 39% for predicting no change", "least_change_taken_as_resolved": "26%"}, "mean bond length": {"bar": "missed, with an error in a change of 2.7% among films, against a bar of 2% and 22% for predicting no change", "least_change_taken_as_resolved": "4%"}, "mean coordination number": {"bar": "missed, with an error in a change of 13% (15% among films), against a bar of 10% and 69% for predicting no change", "least_change_taken_as_resolved": "17%"}}}, "known_limit": "In the comparison with measurements, five of nine films with much La or Zr had a calculated κ of 1.6 to 1.8 times the measured one, though two of LaLuO₃ had a third too little. So a rise in κ that comes from adding either may not be real.", "atoms_in_the_cell": {"O": 68, "Ti": 17, "Zr": 17}, "density_g_per_cm3": 4.793, "youngs_modulus_gpa": 130.375, "mean_coordination": 6.294, "mean_bond_length_angstrom": 2.06, "formation_energy_ev_per_atom": -3.496, "static_dielectric_constant": 27.05, "refractive_index": 2.308, "tauc_gap_ev": 4.157, "bulk_modulus_gpa": 119.803, "shear_modulus_gpa": 49.436, "electronic_dielectric_constant": 5.078, "hse06_gap_between_levels_at_gamma_ev": 4.129, "failures": [], "structure_from_the_learned_potential": {"cubic_cell_side_angstrom": 10.612, "positions_angstrom": {"O": [[0.358, 7.869, 5.156], [6.115, 0.576, 6.049], [8.697, 2.307, 5.672], [6.504, 1.061, 0.563], [9.739, 0.179, 4.393], [9.0, 10.318, 7.09], [1.39, 0.317, 8.653], [9.704, 4.909, 1.437], [1.18, 9.626, 2.977], [5.574, 8.066, 4.78], [2.251, 7.885, 8.425], [10.576, 6.363, 8.885], [2.719, 7.387, 3.188], [8.285, 5.907, 4.946], [0.67, 0.917, 0.979], [4.304, 7.609, 0.378], [4.234, 9.366, 2.539], [10.016, 2.068, 2.765], [7.791, 8.965, 9.51], [7.226, 6.764, 8.139], [3.943, 0.744, 7.705], [6.563, 2.311, 3.995], [1.472, 7.246, 0.878], [7.862, 3.029, 0.899], [6.035, 5.923, 5.957], [8.221, 3.994, 3.525], [6.099, 6.022, 10.195], [6.714, 1.627, 8.607], [6.411, 9.114, 1.007], [3.635, 1.649, 10.554], [10.552, 6.083, 3.533], [2.742, 9.849, 0.443], [9.051, 0.719, 9.937], [3.869, 4.934, 6.59], [4.254, 1.472, 2.46], [1.508, 3.825, 1.58], [1.283, 1.833, 4.989], [3.306, 10.364, 5.168], [3.739, 2.347, 5.421], [3.457, 5.331, 1.232], [8.968, 10.026, 1.711], [0.248, 4.084, 4.931], [9.496, 4.582, 7.197], [5.35, 3.679, 1.052], [5.14, 10.016, 9.593], [4.789, 3.645, 9.204], [1.881, 2.896, 7.331], [6.017, 8.981, 7.491], [8.184, 7.456, 2.728], [3.146, 7.389, 5.809], [4.591, 6.776, 8.256], [10.145, 1.96, 7.897], [6.717, 3.676, 6.718], [9.175, 7.666, 6.839], [0.956, 9.977, 6.202], [5.628, 4.58, 3.848], [1.355, 5.48, 6.752], [2.331, 5.077, 9.228], [6.442, 10.568, 3.38], [5.331, 6.854, 2.665], [7.16, 5.274, 1.739], [7.284, 4.066, 9.21], [10.351, 8.875, 9.278], [7.994, 9.071, 4.945], [8.665, 6.668, 10.419], [1.365, 2.732, 9.969], [2.781, 5.043, 3.962], [9.657, 3.834, 9.76]], "Ti": [[2.012, 0.808, 10.295], [1.028, 7.578, 9.65], [3.077, 8.305, 1.495], [10.052, 0.213, 8.522], [7.007, 4.359, 5.015], [10.248, 2.42, 4.587], [10.445, 0.108, 2.535], [8.922, 7.546, 8.845], [8.215, 4.983, 0.123], [9.858, 9.288, 5.77], [8.782, 5.805, 2.935], [5.253, 5.803, 1.168], [6.261, 2.703, 10.119], [7.826, 10.269, 0.308], [2.944, 6.478, 7.41], [5.587, 0.214, 7.891], [6.764, 3.383, 2.398]], "Zr": [[5.707, 5.077, 7.99], [2.258, 0.927, 6.667], [6.541, 8.566, 3.037], [10.44, 2.952, 0.871], [4.688, 1.019, 4.282], [3.152, 3.756, 10.574], [8.416, 2.977, 7.745], [1.58, 5.7, 2.373], [5.804, 8.086, 9.465], [2.126, 8.84, 4.635], [2.366, 3.811, 5.545], [4.466, 6.273, 4.509], [4.732, 0.094, 1.05], [10.222, 6.0, 5.691], [0.668, 4.154, 8.408], [7.672, 0.626, 4.868], [7.023, 7.735, 6.245]]}}, "structure_relaxed_by_dft": {"cubic_cell_side_angstrom": 10.615, "positions_angstrom": {"O": [[0.329, 7.876, 5.138], [6.102, 0.566, 6.035], [8.704, 2.3, 5.681], [6.511, 1.06, 0.551], [9.74, 0.179, 4.391], [8.988, 10.337, 7.086], [1.399, 0.319, 8.662], [9.683, 4.907, 1.44], [1.198, 9.659, 2.991], [5.575, 8.072, 4.783], [2.25, 7.887, 8.441], [10.595, 6.377, 8.897], [2.711, 7.403, 3.195], [8.277, 5.913, 4.945], [0.655, 0.913, 0.971], [4.317, 7.621, 0.365], [4.256, 9.367, 2.538], [10.04, 2.071, 2.773], [7.803, 8.955, 9.506], [7.244, 6.752, 8.132], [3.955, 0.768, 7.715], [6.569, 2.331, 4.019], [1.485, 7.248, 0.884], [7.862, 3.024, 0.913], [6.026, 5.915, 5.955], [8.21, 3.997, 3.519], [6.101, 6.016, 10.19], [6.722, 1.62, 8.593], [6.425, 9.125, 1.003], [3.635, 1.647, 10.57], [10.557, 6.065, 3.543], [2.751, 9.857, 0.459], [9.039, 0.727, 9.914], [3.864, 4.943, 6.581], [4.299, 1.486, 2.47], [1.502, 3.837, 1.574], [1.286, 1.827, 5.01], [3.297, 10.365, 5.189], [3.745, 2.362, 5.407], [3.47, 5.33, 1.237], [8.981, 10.049, 1.698], [0.246, 4.075, 4.944], [9.5, 4.576, 7.206], [5.355, 3.664, 1.025], [5.158, 10.027, 9.591], [4.789, 3.627, 9.188], [1.886, 2.906, 7.336], [6.02, 8.975, 7.488], [8.181, 7.451, 2.704], [3.133, 7.385, 5.824], [4.603, 6.78, 8.245], [10.178, 1.965, 7.893], [6.731, 3.683, 6.722], [9.184, 7.681, 6.847], [0.94, 9.981, 6.212], [5.63, 4.592, 3.826], [1.348, 5.492, 6.759], [2.365, 5.082, 9.203], [6.46, 10.584, 3.372], [5.314, 6.872, 2.659], [7.144, 5.262, 1.74], [7.278, 4.054, 9.219], [10.349, 8.89, 9.288], [7.995, 9.07, 4.942], [8.662, 6.658, 10.412], [1.372, 2.735, 9.97], [2.781, 5.049, 3.965], [9.655, 3.838, 9.767]], "Ti": [[2.011, 0.813, 10.305], [1.017, 7.607, 9.67], [3.095, 8.31, 1.499], [10.054, 0.224, 8.507], [6.994, 4.343, 5.002], [10.26, 2.408, 4.598], [10.457, 0.119, 2.54], [8.921, 7.539, 8.841], [8.194, 4.981, 0.122], [9.852, 9.283, 5.767], [8.784, 5.801, 2.935], [5.255, 5.818, 1.17], [6.26, 2.684, 10.115], [7.836, 10.262, 0.3], [2.937, 6.47, 7.447], [5.593, 0.204, 7.89], [6.733, 3.368, 2.402]], "Zr": [[5.707, 5.068, 7.995], [2.257, 0.932, 6.693], [6.549, 8.574, 3.036], [10.438, 2.956, 0.867], [4.684, 1.006, 4.313], [3.16, 3.758, 10.57], [8.421, 2.962, 7.743], [1.586, 5.706, 2.383], [5.805, 8.084, 9.463], [2.117, 8.83, 4.662], [2.364, 3.817, 5.552], [4.459, 6.276, 4.527], [4.736, 0.112, 1.06], [10.219, 5.995, 5.699], [0.667, 4.159, 8.415], [7.678, 0.619, 4.872], [7.02, 7.72, 6.239]]}}, "run_times": ["melt and quench on the learned potential PET-MAD-S 1.6, 6 runs (102 atoms): 3,367 to 4,287 s each on 4 vCPUs (Intel Xeon).", "r²SCAN+rVV10 relaxation in VASP, 6 runs (102 atoms): 402 to 1,839 s each on 16 vCPUs (AMD EPYC, Intel Xeon).", "r²SCAN response to a field in VASP, 4 runs (102 atoms): 1,208 to 2,189 s each on 16 vCPUs (AMD EPYC, Intel Xeon).", "r²SCAN+rVV10 force constants in VASP, 4 runs (102 atoms): 797 to 1,094 s each on 16 vCPUs (AMD EPYC, Intel Xeon).", "r²SCAN+rVV10 elastic constants in VASP, 6 runs (102 atoms): 979 to 1,944 s each on 16 vCPUs (AMD EPYC, Intel Xeon).", "HSE06 levels in VASP, 4 runs (102 atoms): 233 to 377 s each on 16 vCPUs (AMD EPYC, Intel Xeon).", "r²SCAN optical spectrum in VASP, 4 runs (102 atoms): 626 to 761 s each on 16 vCPUs (AMD EPYC, Intel Xeon)."]}